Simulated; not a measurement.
{"formula": "Ca10Ge16B6O51", "space_group": "Pba2", "property": "a calculation that gave no result", "of": "relaxed structure and ground state", "method": {"name": "r²SCAN", "program": "VASP 6.6.1", "in_general": "The crystal is relaxed with density functional theory in VASP, a plane-wave PAW code, using r²SCAN, a meta-GGA functional, with spin. DFT starts from a learned potential's guess (PET-MAD or PET-OMat) where that lies near the starting structure, and from the starting structure too where the guess goes far. A few collinear magnetic orders are tried wherever a moment survives, and the relaxation keeps the starting symmetry unless such an order lowers it. All this is at 0 K, for perfectly ordered crystals, without zero-point energy, spin–orbit coupling, a Hubbard U or long-range dispersion forces. VASP gives the energies, forces and stresses, and our own optimiser moves the atoms and the cell, with the stress corrected for the finite cutoff."}, "notes": ["Its times may leave out other runs that it had begun."], "structure": {"relaxed_in": null, "starting_structure": "a measured one from the Crystallography Open Database", "before_relaxation": {"space_group": "Pba2", "cell": {"a": 15.119, "b": 26.338, "c": 4.714}, "sites": [["Ca", "4c", 0.0071, 0.0986, 0], ["Ca", "4c", 0.1161, 0.7956, 0.0095], ["Ca", "4c", 0.138, 0.6457, 0.9988], ["Ca", "4c", 0.1468, 0.2235, 0.0119], ["Ca", "4c", 0.2459, 0.9247, 0.0261], ["Ge", "4c", 0.0088, 0.7155, 0.5107], ["Ge", "4c", 0.0412, 0.4223, 0.517], ["Ge", "4c", 0.0807, 0.3461, 0.018], ["Ge", "4c", 0.1074, 0.9942, 0.511], ["Ge", "4c", 0.147, 0.5252, 0.5138], ["Ge", "4c", 0.1885, 0.1293, 0.5162], ["Ge", "4c", 0.2154, 0.0493, 0.0168], ["Ge", "4c", 0.2147, 0.3232, 0.5212], ["B", "4c", 0.0198, 0.1785, 0.4807], ["B", "4c", 0.1249, 0.8808, 0.4898], ["B", "4c", 0.2007, 0.7227, 0.5388], ["O", "2a", 0, 0, 0.6728], ["O", "4c", 0.0018, 0.3822, 0.7872], ["O", "4c", 0.0064, 0.2285, 0.3211], ["O", "4c", 0.0176, 0.6677, 0.2529], ["O", "4c", 0.0253, 0.1812, 0.7718], ["O", "4c", 0.0499, 0.854, 0.3587], ["O", "4c", 0.057, 0.5561, 0.3537], ["O", "4c", 0.0675, 0.2891, 0.7823], ["O", "4c", 0.1031, 0.158, 0.3273], ["O", "4c", 0.1071, 0.47, 0.6805], ["O", "4c", 0.1112, 0.4007, 0.2461], ["O", "4c", 0.1114, 0.7183, 0.6914], ["O", "4c", 0.1118, 0.0413, 0.2458], ["O", "4c", 0.1161, 0.9351, 0.3399], ["O", "4c", 0.1291, 0.8822, 0.7827], ["O", "4c", 0.1448, 0.0909, 0.7845], ["O", "4c", 0.1466, 0.3016, 0.2507], ["O", "4c", 0.1763, 0.3639, 0.7859], ["O", "4c", 0.1844, 0.9942, 0.7861], ["O", "4c", 0.1877, 0.5651, 0.7825], ["O", "4c", 0.2009, 0.7224, 0.2555], ["O", "4c", 0.2032, 0.8576, 0.3379], ["O", "4c", 0.2208, 0.5046, 0.2487], ["O", "4c", 0.2399, 0.7699, 0.6934], ["O", "4c", 0.2451, 0.6028, 0.2493], ["O", "4c", 0.2478, 0.1779, 0.6922]]}}, "notes_on_the_results": {"notes": ["It was stopped before it finished."]}, "run_times": {"this_calculation": ["The learned potential PET-MAD, first guess at the structure, which DFT may not use (166 atoms): 63 s on 4 vCPUs (Intel Xeon).", "VASP, r²SCAN single point (166 atoms, 4 k-points, spin-polarised, light settings): 5.7 h on 16 vCPUs (AMD EPYC).", "The learned potential PET-OMat, finite-difference Hessian to precondition DFT's relaxation (166 atoms): 79 s on 4 vCPUs (Intel Xeon).", "VASP, r²SCAN relaxation, unfinished (166 atoms, 4 k-points): 10 h on 32 vCPUs (AMD EPYC).", "Together these used 412 vCPU-hours."]}}